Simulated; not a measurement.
{"formula": "LiSr2Be(B2O5)(BO3)", "space_group": "P2_1/c", "property": "electric field gradients and quadrupole couplings", "method": {"name": "r²SCAN", "program": "dft", "known_error": "In our tests on 74 crystals, 83 quadrupole couplings of various elements lay typically 10% from the measured ones, and within 25% four times in five, though small ones can be far off."}, "notes": ["The gradients are for atoms at rest. Vzz is the tensor's principal value of largest size. A coupling is the size of eQVzz/h, for the isotope's tabulated quadrupole moment Q (Stone, IAEA, INDC(NDS)-0833, 2021). A site's number counts its element's sites in the structure's order.", "The remaining notes are on the crystal's structure and ground state.", "The gap in r²SCAN is typically 20 to 30% too narrow, by our tests."], "caution": "Some of these results are doubtful; see the notes after them.", "values": {"sites": {"Li": {"Vzz_1e21_V_per_m2": 0.32, "asymmetry": 0.7, "isotope": "7Li", "quadrupole_coupling_size_MHz": 0.309, "highest_NQR_line_MHz": 0.166}, "Sr1": {"Vzz_1e21_V_per_m2": -4.53, "asymmetry": 0.57, "isotope": "87Sr", "quadrupole_coupling_size_MHz": 33.4, "highest_NQR_line_MHz": 5.42}, "Sr2": {"Vzz_1e21_V_per_m2": 7.13, "asymmetry": 0.51, "isotope": "87Sr", "quadrupole_coupling_size_MHz": 52.6, "highest_NQR_line_MHz": 8.57}, "Be": {"Vzz_1e21_V_per_m2": -0.105, "asymmetry": 0.83, "isotope": "9Be", "quadrupole_coupling_size_MHz": 0.134, "highest_NQR_line_MHz": 0.075}, "B1": {"Vzz_1e21_V_per_m2": 2.79, "asymmetry": 0.17, "Vzz_axis": "at 88° to its shortest bond (to O)", "isotope": "11B", "quadrupole_coupling_size_MHz": 2.74, "highest_NQR_line_MHz": 1.38}, "B2": {"Vzz_1e21_V_per_m2": 2.6, "asymmetry": 0.52, "Vzz_axis": "at 89° to its shortest bond (to O)", "isotope": "11B", "quadrupole_coupling_size_MHz": 2.55, "highest_NQR_line_MHz": 1.33}, "B3": {"Vzz_1e21_V_per_m2": 2.6, "asymmetry": 0.56, "Vzz_axis": "at 89° to its shortest bond (to O)", "isotope": "11B", "quadrupole_coupling_size_MHz": 2.55, "highest_NQR_line_MHz": 1.34}, "O1": {"Vzz_1e21_V_per_m2": -6.01, "asymmetry": 0.81, "isotope": "17O", "quadrupole_coupling_size_MHz": 3.72, "highest_NQR_line_MHz": 1.02}, "O2": {"Vzz_1e21_V_per_m2": 5.18, "asymmetry": 0.91, "isotope": "17O", "quadrupole_coupling_size_MHz": 3.21, "highest_NQR_line_MHz": 0.861}, "O3": {"Vzz_1e21_V_per_m2": 5.66, "asymmetry": 0.78, "isotope": "17O", "quadrupole_coupling_size_MHz": 3.5, "highest_NQR_line_MHz": 0.961}, "O4": {"Vzz_1e21_V_per_m2": -6.36, "asymmetry": 0.46, "isotope": "17O", "quadrupole_coupling_size_MHz": 3.93, "highest_NQR_line_MHz": 1.14}, "O5": {"Vzz_1e21_V_per_m2": -6.1, "asymmetry": 0.42, "isotope": "17O", "quadrupole_coupling_size_MHz": 3.78, "highest_NQR_line_MHz": 1.1}, "O6": {"Vzz_1e21_V_per_m2": 5.48, "asymmetry": 0.94, "isotope": "17O", "quadrupole_coupling_size_MHz": 3.39, "highest_NQR_line_MHz": 0.907}, "O7": {"Vzz_1e21_V_per_m2": 7.5, "asymmetry": 0.25, "isotope": "17O", "quadrupole_coupling_size_MHz": 4.64, "highest_NQR_line_MHz": 1.37}, "O8": {"Vzz_1e21_V_per_m2": -6.39, "asymmetry": 0.4, "isotope": "17O", "quadrupole_coupling_size_MHz": 3.95, "highest_NQR_line_MHz": 1.15}}}, "structure": {"cell": {"a": 8.596, "b": 6.487, "c": 12.884, "beta": 106.9}, "sites": [["Li", "4e", 0.1256, 0.2291, 0.1709], ["Sr", "4e", 0.1409, 0.7444, 0.5728], ["Sr", "4e", 0.4644, 0.6063, 0.3424], ["Be", "4e", 0.1775, 0.5723, 0.8455], ["B", "4e", 0.0966, 0.5481, 0.294], ["B", "4e", 0.239, 0.2319, 0.4859], ["B", "4e", 0.4384, 0.1502, 0.3811], ["O", "4e", 0.0599, 0.5254, 0.7235], ["O", "4e", 0.1406, 0.0719, 0.4398], ["O", "4e", 0.151, 0.6907, 0.3776], ["O", "4e", 0.1913, 0.0093, 0.731], ["O", "4e", 0.2091, 0.1417, 0.0606], ["O", "4e", 0.3625, 0.5286, 0.8426], ["O", "4e", 0.384, 0.2291, 0.9568], ["O", "4e", 0.4407, 0.7344, 0.1518]], "relaxed_in": "r²SCAN", "starting_structure": "a measured one from the Crystallography Open Database"}, "ground_state": {"method": "r²SCAN", "program": "dft", "energy_above_hull_meV_per_atom": 1, "magnetic_order": "none"}, "notes_on_the_results": {"notes": ["By Löwdin's projections, B1's p orbital along the axis of Vzz holds 0.53 electrons, and the two across it 0.65 each on average; B2's p orbital along the axis of Vzz holds 0.54 electrons, and the two across it 0.64 each on average; B3's p orbital along the axis of Vzz holds 0.54 electrons, and the two across it 0.63 each on average. These counts move charge from anions to cations, so they compare only between sites with like neighbours, and to about 0.03 electron. In our tests an imbalance of under 0.2 electron followed the gradient poorly.", "Where the asymmetry is near 1, Vzz's sign and axis say little."]}, "run_times": {"this_property": ["r²SCAN single point with electric field gradients (60 atoms, 60 k-points): 23 s on 16 vCPUs (AMD EPYC).", "r²SCAN single point (60 atoms, 60 k-points): 36 s on 16 vCPUs (AMD EPYC).", "Together these used 16 vCPU-minutes."]}}